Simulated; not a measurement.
{"formula": "Ta2H", "space_group": "C222", "property": "relaxed structure and formation energy", "method": {"name": "r²SCAN", "program": "dft", "known_error": "On compounds other than oxides and halides in our tests, it missed measured formation enthalpies by 0.06 eV per atom and volumes by 1.6% on average. Its competing phases and elements may have used one too. Put on one zero, their energies agreed within 0.13 meV per atom in nine of ten, but about one magnetic run in fifty ended in another state."}, "notes": ["A learned potential took the relaxation's first steps, and DFT finished it. No distortion of lower symmetry was looked for, except any that an order of spins or orbitals brings, so the crystal may be unstable against one.", "The values with spin–orbit coupling rest on a further run, with no atom moved. All the others leave it out.", "The hull is built from a list of measured and predicted phases of these elements, in the same method. Most of those were relaxed by a learned potential and then loosely by DFT, which in a few left the potential's cell as it was.", "In our tests the cohesive energies of 22 transition metals missed by 0.4 eV per atom on average, and a compound carries its elements' errors in proportion.", "The states at the Fermi level are averaged over about 0.1 eV.", "The formation energy leaves out zero-point energy, which matters with so much hydrogen.", "The formation energy is relative to bcc Ta and H₂ molecules."], "values": {"formation_energy_eV_per_atom": -0.189, "energy_above_hull_meV_per_atom": 0, "cohesive_energy_eV_per_atom": 6.27, "band_gap_eV": 0.0, "states_at_fermi_level_per_eV_per_atom": 0.48, "unenhanced_sommerfeld_coefficient_mJ_per_K2_per_mol_of_atoms": 1.13, "density_g_per_cm3": 15.58, "volume_Å3_per_atom": 12.89, "magnetic_order": "none", "formation_energy_with_spin_orbit_eV_per_atom": -0.194, "band_gap_with_spin_orbit_eV": 0.0, "states_at_fermi_level_with_spin_orbit_per_eV_per_atom": 0.49, "dimensions_of_bonding": 3, "is_polar": false, "nearest_neighbours_Å": {"Ta–H": 1.93}, "neighbours": {"Ta": "2 H at 1.93 Å (99° apart) and 14 Ta at 2.83 to 3.46 Å", "H": "4 Ta at 1.93 Å [HTa₄ tetrahedron, angles 99 to 127°]"}, "lowest_mixture_of_other_formulas": [{"formula": "Ta4H3", "space_group": "Pccm", "share_of_atoms": 0.778, "formation_energy_eV_per_atom": -0.218, "structure_is_by_analogy": true}, {"formula": "Ta", "space_group": "P-42_1m", "share_of_atoms": 0.222, "formation_energy_eV_per_atom": -0.01, "lies_below_the_elements_reference": true, "structure_is_from": "the Materials Project"}], "energy_above_that_mixture_meV_per_atom": -17}, "measured": ["Measured on Ta2H (phase not stated): formation enthalpy -32.6 kJ/mol, or -0.113 eV/atom (single crystal, 298 K).", "Measured on Ta2H (phase not stated): formation enthalpy -32.6 kJ/mol (single crystal, 298 K).", "Measured on Ta2H (phase not stated): formation enthalpy -0.113 eV/atom (single crystal, 298 K)."], "structure": {"cell": {"a": 3.422, "b": 4.745, "c": 4.764}, "sites": [["Ta", "4k", 0.25, 0.25, 0.264], ["H", "2a", 0, 0, 0]], "relaxed_in": "r²SCAN", "before_relaxation": {"source": "a calculated one from the Materials Project", "space_group": "C222", "cell": {"a": 3.441, "b": 4.743, "c": 4.759}, "sites": [["Ta", "4k", 0.25, 0.25, 0.2646], ["H", "2a", 0, 0, 0]]}}, "notes_on_the_results": {"notes": ["Learned potentials relaxed some other structures of this formula and put them higher, and DFT didn't calculate them, so one may still be lower. The nearest are in space groups P-4m2, C2/m and I4_1/amd, and are estimated to lie about 40, 70 and 70 meV per atom higher.", "The relaxed crystal is itself among the listed phases, one from the Materials Project, and the Materials Project or the COD lists a sample in its space group.", "No lower state came from starting with parallel spins."]}, "run_times": {"relaxation_and_ground_state": ["r²SCAN single point, 4 runs (3 atoms): from 4 s (800 k-points, light settings) to 9 s (800 k-points, spin-polarised, light settings) on 4 vCPUs (AMD EPYC), summing to 27 s.", "r²SCAN relaxation (3 atoms, 968 k-points, 7 steps): 10 s on 4 vCPUs (AMD EPYC).", "r²SCAN relaxation (3 atoms, 5,054 k-points, 5 steps): 12 s on 16 vCPUs (AMD EPYC).", "r²SCAN single point with band energies (3 atoms, 1,152 k-points, bands at 814 k-points): 10 s on 4 vCPUs (AMD EPYC).", "r²SCAN single point with density of states (3 atoms, 4,000 k-points): 18 s on 4 vCPUs (AMD EPYC).", "r²SCAN+SOC single point with density of states (3 atoms, 4,000 k-points): 12 s on 16 vCPUs (AMD EPYC).", "Together these used 11 vCPU-minutes."]}}